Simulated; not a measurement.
{"formula": "NaLa2PtO6", "space_group": "P2_1/c", "property": "orbital make-up of the electronic states", "method": {"name": "r²SCAN, with Löwdin's projections of the states", "program": "our DFT code", "known_error": "In our tests on 61 crystals, our DFT code and VASP agreed within 0.05 eV on a centre and 1 point on a share nine times in ten, but another choice of orbitals often changes a share by 10 to 60% of itself, and typically moves a centre by 0.1 eV, or by 0.3 for an early metal's d and 0.7 for a metal's p."}, "notes": ["Our DFT code projects the states on free atoms' orbitals, made orthogonal by Löwdin's method, and our own script averages over energy, so counts and shares are approximate.", "A shell's centre is the mean energy of the middle 80% of its filled states, over all its element's atoms, and its marks are the means around their 10% and 90% points. Its count includes its share of the bonds, so a formally empty shell has one too.", "What a shell has below the lowest energy that is counted, as in the 2s bands of N, O and F, is left out, so its count can be short.", "Energies are from the Fermi level, and states are counted down to −12 eV. A shell may have gaps between its marks, so its centre is a mean and needn't be a level. Weight in a distant band can pull a mark far out, and the centre too.", "Densities of states are of both spins, and are converged to about 5%, except beside narrow peaks and in dips. Those at the Fermi level are averaged over about 0.1 eV, so beside a steep edge they take in its tail.", "The rest of the states lies in shells that aren't named, such as most elements' outer s, or in no orbital, as between the atoms. Most metals' empty p shells aren't projected on, so their neighbours' counts and shares take in part of that weight.", "The d shell of La is wide enough to take in part of the neighbours' states, so its weight in the filled states and at the Fermi level can be too high.", "The f shell of La is empty in the free atom, so its count is mixed in from other states, and its weight in the filled states and at the Fermi level depends much on the projection.", "These states are calculated without spin–orbit coupling, which would split Pt 5d.", "The remaining notes are on the crystal's structure and ground state.", "Without a U, r²SCAN can turn an insulating oxide or halide with moments into a metal.", "The magnetic orders were compared without spin–orbit coupling, which is strong on Pt, and can change which is lowest.", "r²SCAN can give a metal moments that are too large, or that the real one lacks, and can choose the wrong order."], "caution": "The crystal's structure or ground state is in some doubt; see the notes after the results.", "structure": {"cell": {"a": 5.6, "b": 5.97, "c": 9.722, "beta": 124.45}, "sites": [["Na", "2a", 0, 0, 0], ["La", "4e", 0.2293, 0.0678, 0.7474], ["Pt", "2d", 0.5, 0, 0.5], ["O", "4e", 0.1552, 0.178, 0.4483], ["O", "4e", 0.2761, 0.7177, 0.4433], ["O", "4e", 0.3687, 0.039, 0.2656]], "relaxed_in": "r²SCAN", "starting_structure": "a calculated one from the Alexandria database"}, "values": {"filled_shells": {"La 5d": {"electrons_per_atom": 1.1, "centre_eV": -2.98, "lower_mark_eV": -5.5, "upper_mark_eV": -0.9}, "La 4f": {"electrons_per_atom": 0.2, "centre_eV": -2.02, "lower_mark_eV": -4.4, "upper_mark_eV": -0.5}, "Pt 5d": {"electrons_per_atom": 7.3, "centre_eV": -4.36, "lower_mark_eV": -6.0, "upper_mark_eV": -0.3}, "O 2p": {"electrons_per_atom": 4.8, "centre_eV": -2.55, "lower_mark_eV": -5.4, "upper_mark_eV": -0.8}}, "states_at_the_fermi_level_per_eV_per_atom": 0.31, "mean_states_per_eV_per_atom_in_ranges_from_the_fermi_level": {"−1.5 to 0 eV": 0.65, "−0.3 to 0 eV": 0.79, "0 to 0.3 eV": 0.32, "0 to 1.5 eV": 0.066}, "shares_at_the_fermi_level_percent": {"O 2p": 55, "Pt 5d": 36, "La 5d": 4, "La 4f": 1, "the rest": 3}, "states_at_the_fermi_level_per_eV_per_atom_of_its_element": {"La 5d": 0.066, "La 4f": 0.02, "Pt 5d": 1.14, "O 2p": 0.29}}, "ground_state": {"method": "r²SCAN", "program": "our DFT code", "energy_above_hull_meV_per_atom": 2, "magnetic_order": "ferromagnetic", "kind_of_order_is_decided_in_this_method": false}, "notes_on_the_results": {"notes": ["Within 1.5 eV of the Fermi level the density of states, per eV and atom and averaged over about 0.1 eV, is highest (1.19) at the lower end of that range. Within 1.5 eV of the Fermi level it is lowest (0.000) at the upper end of that range.", "The remaining notes are on the crystal's structure and ground state.", "The magnetic order is undecided, since the lowest states are too close to rank with confidence.", "Spin–orbit coupling takes the ground state's largest spin moment from 0.32 to 0.22 μB."]}, "run_times": {"this_property": ["Our DFT code, r²SCAN single point with density of states (20 atoms, 210 k-points, 1,056-point k-mesh for the density of states, spin-polarised): 95 s on 16 vCPUs (AMD EPYC)."]}}